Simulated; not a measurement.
{"formula": "NiRh4Cu", "space_group": "P4/mmm", "property": "electric field gradients and quadrupole couplings", "method": {"name": "r²SCAN", "program": "our DFT code", "known_error": "In our tests on 74 crystals, none a known magnet or with a U, 83 quadrupole couplings lay typically 10% from the measured ones, but small ones can be far off, and in four salts with nearly degenerate d orbitals Fe's Mössbauer splittings were mostly 1.6 to 3 times too large."}, "notes": ["The gradients are for atoms at rest. Vzz is the tensor's principal value of largest size. A coupling is the size of eQVzz/h, for the isotope's tabulated quadrupole moment Q (Stone, IAEA, INDC(NDS)-0833, 2021). A site's number counts its element's sites in the structure's order.", "The gradient at Ni is less sure than the known error says. In our repeats of gradients over 0.3 × 10²¹ V/m² that passed our other checks, our DFT code's and VASP's sizes differed by over a quarter at 17 of 48 sites of Ni and 12 of 44 of Ir, against 4% of all others.", "The gradients are those of the magnetic state, whose order, uneven filling of the orbitals or slight distortion can give a site a gradient or an asymmetry that the structure's symmetry forbids. Where it makes a site's atoms differ, the largest is given. An NQR line leaves out the hyperfine field of that order, which would split it.", "The remaining notes are on the crystal's structure and ground state.", "r²SCAN can give a metal moments that are too large, or that the real one lacks, and can choose the wrong order."], "caution": "Some of these results are doubtful; see the notes after them.", "values": {"sites": {"Ni": {"Vzz_1e21_V_per_m2": -3.15, "asymmetry": 0.0, "isotope": "61Ni", "quadrupole_coupling_size_MHz": 12.3, "highest_NQR_line_MHz": 6.17}, "Rh1": {"Vzz_1e21_V_per_m2": 0.13, "asymmetry": 0.0}, "Rh2": {"Vzz_1e21_V_per_m2": -0.77, "asymmetry": 0.0}, "Cu": {"Vzz_1e21_V_per_m2": 0.4, "asymmetry": 0.0, "Vzz_axis": "along c", "isotope": "63Cu", "quadrupole_coupling_size_MHz": 2.12, "highest_NQR_line_MHz": 1.06}}}, "structure": {"cell": {"a": 2.671, "c": 10.937}, "sites": [["Ni", "1a", 0, 0, 0], ["Rh", "2g", 0, 0, 0.3335], ["Rh", "2h", 0.5, 0.5, 0.1631], ["Cu", "1d", 0.5, 0.5, 0.5]], "relaxed_in": "r²SCAN", "starting_structure": "a calculated one from the Alexandria database"}, "ground_state": {"method": "r²SCAN", "program": "our DFT code", "energy_above_hull_meV_per_atom": 64, "magnetic_order": "ferromagnetic", "kind_of_order_is_decided_in_this_method": false}, "notes_on_the_results": {"notes": ["By Löwdin's projections, Cu's d orbitals hold 9.69 electrons, and dxy + dx²−y² − (dxz + dyz)/2 − dz² is +0.04, with z along the axis of Vzz. These counts move charge from anions to cations, so they compare only between sites with like neighbours, and to about 0.03 electron. A positive imbalance makes Vzz more positive, but uneven p orbitals, which aren't counted, often outweigh it.", "At Ni, Rh1 and Rh2, a coarser mesh of k-points may change the gradient by up to a quarter, or by 0.04 × 10²¹ V/m² where it is small.", "The remaining notes are on the crystal's structure and ground state.", "The magnetic order is undecided, since the lowest states are too close to rank with confidence."]}, "run_times": {"this_property": ["Our DFT code, r²SCAN single point with electric field gradients, 2 runs (6 atoms, spin-polarised): 29 s (2,312 k-points) and 58 s (4,840 k-points) on 16 vCPUs (AMD EPYC).", "Our DFT code, r²SCAN single point (6 atoms, 1,600 k-points, spin-polarised): 2.0 min on 4 vCPUs (AMD EPYC).", "Together these used 31 vCPU-minutes."]}}